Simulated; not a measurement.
{"series": "Core levels of the products of the adsorption of NF3 on bare silicides and aluminides", "what_changes": "the compound", "about": "These values are gathered from the members' own records, and the series may have further members that aren't given here. A pair of members is compared in the methods that have both. The methods disagree on it if two put it in opposite orders, each by more than any stated margin, and it's otherwise too close to tell if one is within that margin. Signs are counted likewise. A percentage is null where the mean size is within the margin. Agreement between methods doesn't show that they're right.", "quantities": [{"quantity": "F 1s binding energy from the Fermi level, in eV", "methods_and_checks": ["Plane-wave PAW DFT in VASP 6.6.1, as the difference of total energies with and without a core hole, corrected on a surface for the hole's periodic images. Each functional takes the same structure, which r²SCAN+rVV10 in our DFT code relaxed, mostly from a learned potential's proposal. Each element's binding energies are tied to one measured line, so the functionals' agreement on their size shows little, and it's their changes between members that test them. The runs have a frozen core, and on our test molecules r²SCAN's 2p shifts of Al, Si, P and S were on average 6 to 7% larger than all-electron PySCF's, by up to 0.6 eV, and some metals' were off by as large a share or more. A small shift whose initial- and final-state parts nearly cancel can be off by a larger one. A member with unlike atoms of an element gives the sort that its note names. Unless the quantity names an element, that atom can be of another element from one member to the next, as the one that binds comes first. Outside metals each face has its own zero, its vacuum level, so a change of binding energy between faces includes that of their potentials, and spectra wouldn't show it as it stands. Members can differ in their site and coverage, and their own records have the known errors."], "members": [{"member": "bare C54-TiSi₂(001)", "note": "1s of F, bonded to Ti of the surface; its sort is unchecked against measurements", "r²SCAN": 683.69, "RPBE": 683.65, "PBEsol": 683.74}, {"member": "bare CoSi₂(111), ending in a Si–Co–Si trilayer", "note": "1s of F, bonded to Si of the surface; its sort is unchecked against measurements", "r²SCAN": 684.82, "RPBE": 684.8, "PBEsol": 684.85}, {"member": "bare NiSi(010), in the setting Pnma, whose b is the shortest axis", "note": "1s of F, bonded to Si of the surface; its sort is unchecked against measurements", "r²SCAN": 684.99, "RPBE": 684.95, "PBEsol": 685.01}, {"member": "bare NiAl(110)", "note": "1s of F, bonded to 2 Al of the surface; its sort is unchecked against measurements", "r²SCAN": 685.11, "RPBE": 685.04, "PBEsol": 685.12}, {"member": "bare RuAl(110)", "note": "1s of F, bonded to Al and 2 Ru of the surface; its sort is unchecked against measurements", "r²SCAN": 684.38, "RPBE": 684.3, "PBEsol": 684.4}], "agreement": {"margin": 0.1, "all methods": {"on_each_member's_sign": {"agree": 5, "disagree": 0}, "on_each_pair's_order": {"agree": 9, "disagree": 0, "too_close_to_tell": 1}}, "RPBE against r²SCAN": {"on_each_member's_sign": {"agree": 5, "disagree": 0}, "on_each_pair's_order": {"agree": 9, "disagree": 0, "too_close_to_tell": 1}, "mean_difference": -0.05, "mean_absolute_difference_as_percent_of_the_mean_size": 0.0, "mean_absolute_difference_in_changes_between_members_as_percent_of_their_mean_size": 4.3}, "PBEsol against r²SCAN": {"on_each_member's_sign": {"agree": 5, "disagree": 0}, "on_each_pair's_order": {"agree": 10, "disagree": 0}, "mean_difference": 0.026, "mean_absolute_difference_as_percent_of_the_mean_size": 0.0, "mean_absolute_difference_in_changes_between_members_as_percent_of_their_mean_size": 2.6}}}, {"quantity": "shift from free NF3's F bonded to N, in eV", "methods_and_checks": ["Plane-wave PAW DFT in VASP 6.6.1, as the difference of total energies with and without a core hole, corrected on a surface for the hole's periodic images. Each functional takes the same structure, which r²SCAN+rVV10 in our DFT code relaxed, mostly from a learned potential's proposal. Each element's binding energies are tied to one measured line, so the functionals' agreement on their size shows little, and it's their changes between members that test them. The runs have a frozen core, and on our test molecules r²SCAN's 2p shifts of Al, Si, P and S were on average 6 to 7% larger than all-electron PySCF's, by up to 0.6 eV, and some metals' were off by as large a share or more. A small shift whose initial- and final-state parts nearly cancel can be off by a larger one. A member with unlike atoms of an element gives the sort that its note names. Unless the quantity names an element, that atom can be of another element from one member to the next, as the one that binds comes first. Outside metals each face has its own zero, its vacuum level, so a change of binding energy between faces includes that of their potentials, and spectra wouldn't show it as it stands. Members can differ in their site and coverage, and their own records have the known errors."], "members": [{"member": "bare C54-TiSi₂(001)", "note": "1s of F, bonded to Ti of the surface; counted from free NF3's F bonded to N; its sort is unchecked against measurements", "r²SCAN": -7.34, "RPBE": -7.29, "PBEsol": -7.18}, {"member": "bare CoSi₂(111), ending in a Si–Co–Si trilayer", "note": "1s of F, bonded to Si of the surface; counted from free NF3's F bonded to N; its sort is unchecked against measurements", "r²SCAN": -4.69, "RPBE": -4.73, "PBEsol": -4.72}, {"member": "bare NiSi(010), in the setting Pnma, whose b is the shortest axis", "note": "1s of F, bonded to Si of the surface; counted from free NF3's F bonded to N; its sort is unchecked against measurements", "r²SCAN": -5.09, "RPBE": -5.11, "PBEsol": -5.03}, {"member": "bare NiAl(110)", "note": "1s of F, bonded to 2 Al of the surface; counted from free NF3's F bonded to N; its sort is unchecked against measurements", "r²SCAN": -4.86, "RPBE": -4.94, "PBEsol": -4.84}, {"member": "bare RuAl(110)", "note": "1s of F, bonded to Al and 2 Ru of the surface; counted from free NF3's F bonded to N; its sort is unchecked against measurements", "r²SCAN": -5.67, "RPBE": -5.72, "PBEsol": -5.57}], "agreement": {"margin": 0.1, "all methods": {"on_each_member's_sign": {"agree": 5, "disagree": 0}, "on_each_pair's_order": {"agree": 10, "disagree": 0}}, "RPBE against r²SCAN": {"on_each_member's_sign": {"agree": 5, "disagree": 0}, "on_each_pair's_order": {"agree": 10, "disagree": 0}, "mean_difference": -0.028, "mean_absolute_difference_as_percent_of_the_mean_size": 0.9, "mean_absolute_difference_in_changes_between_members_as_percent_of_their_mean_size": 4.7}, "PBEsol against r²SCAN": {"on_each_member's_sign": {"agree": 5, "disagree": 0}, "on_each_pair's_order": {"agree": 10, "disagree": 0}, "mean_difference": 0.062, "mean_absolute_difference_as_percent_of_the_mean_size": 1.3, "mean_absolute_difference_in_changes_between_members_as_percent_of_their_mean_size": 7.5}}}, {"quantity": "N 1s binding energy from the Fermi level, in eV", "methods_and_checks": ["Plane-wave PAW DFT in VASP 6.6.1, as the difference of total energies with and without a core hole, corrected on a surface for the hole's periodic images. Each functional takes the same structure, which r²SCAN+rVV10 in our DFT code relaxed, mostly from a learned potential's proposal. Each element's binding energies are tied to one measured line, so the functionals' agreement on their size shows little, and it's their changes between members that test them. The runs have a frozen core, and on our test molecules r²SCAN's 2p shifts of Al, Si, P and S were on average 6 to 7% larger than all-electron PySCF's, by up to 0.6 eV, and some metals' were off by as large a share or more. A small shift whose initial- and final-state parts nearly cancel can be off by a larger one. A member with unlike atoms of an element gives the sort that its note names. Unless the quantity names an element, that atom can be of another element from one member to the next, as the one that binds comes first. Outside metals each face has its own zero, its vacuum level, so a change of binding energy between faces includes that of their potentials, and spectra wouldn't show it as it stands. Members can differ in their site and coverage, and their own records have the known errors."], "members": [{"member": "bare C54-TiSi₂(001)", "note": "1s of N, bonded to 2 Si and 3 Ti of the surface; its sort is unchecked against measurements", "r²SCAN": 397.48, "RPBE": 397.46, "PBEsol": 397.69}, {"member": "bare CoSi₂(111), ending in a Si–Co–Si trilayer", "note": "1s of N, bonded to 2 Si and 2 Co of the surface; its sort is unchecked against measurements", "r²SCAN": 396.78, "RPBE": 396.86, "PBEsol": 397.07}, {"member": "bare NiSi(010), in the setting Pnma, whose b is the shortest axis", "note": "1s of N, bonded to 2 Si and 2 Ni of the surface; its sort is unchecked against measurements", "r²SCAN": 396.79, "RPBE": 396.86, "PBEsol": 397.08}, {"member": "bare NiAl(110)", "note": "1s of N, bonded to 2 Ni and 3 Al of the surface; its sort is unchecked against measurements", "r²SCAN": 396.51, "RPBE": 396.6, "PBEsol": 396.82}, {"member": "bare RuAl(110)", "note": "1s of N, bonded to 2 Ru and Al of the surface; its sort is unchecked against measurements", "r²SCAN": 396.97, "RPBE": 397.05, "PBEsol": 397.27}], "agreement": {"margin": 0.1, "all methods": {"on_each_member's_sign": {"agree": 5, "disagree": 0}, "on_each_pair's_order": {"agree": 9, "disagree": 0, "too_close_to_tell": 1}}, "RPBE against r²SCAN": {"on_each_member's_sign": {"agree": 5, "disagree": 0}, "on_each_pair's_order": {"agree": 9, "disagree": 0, "too_close_to_tell": 1}, "mean_difference": 0.06, "mean_absolute_difference_as_percent_of_the_mean_size": 0.0, "mean_absolute_difference_in_changes_between_members_as_percent_of_their_mean_size": 10.8}, "PBEsol against r²SCAN": {"on_each_member's_sign": {"agree": 5, "disagree": 0}, "on_each_pair's_order": {"agree": 9, "disagree": 0, "too_close_to_tell": 1}, "mean_difference": 0.28, "mean_absolute_difference_as_percent_of_the_mean_size": 0.1, "mean_absolute_difference_in_changes_between_members_as_percent_of_their_mean_size": 9.9}}}, {"quantity": "shift from free NF3's N bonded to 3 F, in eV", "methods_and_checks": ["Plane-wave PAW DFT in VASP 6.6.1, as the difference of total energies with and without a core hole, corrected on a surface for the hole's periodic images. Each functional takes the same structure, which r²SCAN+rVV10 in our DFT code relaxed, mostly from a learned potential's proposal. Each element's binding energies are tied to one measured line, so the functionals' agreement on their size shows little, and it's their changes between members that test them. The runs have a frozen core, and on our test molecules r²SCAN's 2p shifts of Al, Si, P and S were on average 6 to 7% larger than all-electron PySCF's, by up to 0.6 eV, and some metals' were off by as large a share or more. A small shift whose initial- and final-state parts nearly cancel can be off by a larger one. A member with unlike atoms of an element gives the sort that its note names. Unless the quantity names an element, that atom can be of another element from one member to the next, as the one that binds comes first. Outside metals each face has its own zero, its vacuum level, so a change of binding energy between faces includes that of their potentials, and spectra wouldn't show it as it stands. Members can differ in their site and coverage, and their own records have the known errors."], "members": [{"member": "bare C54-TiSi₂(001)", "note": "1s of N, bonded to 2 Si and 3 Ti of the surface; counted from free NF3's N bonded to 3 F; its sort is unchecked against measurements", "r²SCAN": -12.96, "RPBE": -12.76, "PBEsol": -12.59}, {"member": "bare CoSi₂(111), ending in a Si–Co–Si trilayer", "note": "1s of N, bonded to 2 Si and 2 Co of the surface; counted from free NF3's N bonded to 3 F; its sort is unchecked against measurements", "r²SCAN": -12.14, "RPBE": -11.97, "PBEsol": -11.86}, {"member": "bare NiSi(010), in the setting Pnma, whose b is the shortest axis", "note": "1s of N, bonded to 2 Si and 2 Ni of the surface; counted from free NF3's N bonded to 3 F; its sort is unchecked against measurements", "r²SCAN": -12.7, "RPBE": -12.48, "PBEsol": -12.32}, {"member": "bare NiAl(110)", "note": "1s of N, bonded to 2 Ni and 3 Al of the surface; counted from free NF3's N bonded to 3 F; its sort is unchecked against measurements", "r²SCAN": -12.87, "RPBE": -12.67, "PBEsol": -12.5}, {"member": "bare RuAl(110)", "note": "1s of N, bonded to 2 Ru and Al of the surface; counted from free NF3's N bonded to 3 F; its sort is unchecked against measurements", "r²SCAN": -12.49, "RPBE": -12.25, "PBEsol": -12.06}], "agreement": {"margin": 0.1, "all methods": {"on_each_member's_sign": {"agree": 5, "disagree": 0}, "on_each_pair's_order": {"agree": 9, "disagree": 0, "too_close_to_tell": 1}}, "RPBE against r²SCAN": {"on_each_member's_sign": {"agree": 5, "disagree": 0}, "on_each_pair's_order": {"agree": 9, "disagree": 0, "too_close_to_tell": 1}, "mean_difference": 0.206, "mean_absolute_difference_as_percent_of_the_mean_size": 1.6, "mean_absolute_difference_in_changes_between_members_as_percent_of_their_mean_size": 7.9}, "PBEsol against r²SCAN": {"on_each_member's_sign": {"agree": 5, "disagree": 0}, "on_each_pair's_order": {"agree": 9, "disagree": 0, "too_close_to_tell": 1}, "mean_difference": 0.366, "mean_absolute_difference_as_percent_of_the_mean_size": 2.9, "mean_absolute_difference_in_changes_between_members_as_percent_of_their_mean_size": 15.3}}}, {"quantity": "shift from the substrate's own line, of a surface atom that the species has changed, in eV", "methods_and_checks": ["Plane-wave PAW DFT in VASP 6.6.1, as the difference of total energies with and without a core hole, corrected on a surface for the hole's periodic images. Each functional takes the same structure, which r²SCAN+rVV10 in our DFT code relaxed, mostly from a learned potential's proposal. Each element's binding energies are tied to one measured line, so the functionals' agreement on their size shows little, and it's their changes between members that test them. The runs have a frozen core, and on our test molecules r²SCAN's 2p shifts of Al, Si, P and S were on average 6 to 7% larger than all-electron PySCF's, by up to 0.6 eV, and some metals' were off by as large a share or more. A small shift whose initial- and final-state parts nearly cancel can be off by a larger one. A member with unlike atoms of an element gives the sort that its note names. Unless the quantity names an element, that atom can be of another element from one member to the next, as the one that binds comes first. Outside metals each face has its own zero, its vacuum level, so a change of binding energy between faces includes that of their potentials, and spectra wouldn't show it as it stands. Members can differ in their site and coverage, and their own records have the known errors."], "members": [{"member": "bare C54-TiSi₂(001)", "note": "2p3/2 of surface Ti bonded to 7 Si, and to F and N of the species; its sort is unchecked against measurements", "r²SCAN": 1.22, "RPBE": 1.15, "PBEsol": 1.15}, {"member": "bare CoSi₂(111), ending in a Si–Co–Si trilayer", "note": "2p3/2 of surface Si bonded to Co, and to F and N of the species; its sort is unchecked against measurements", "r²SCAN": 0.99, "RPBE": 0.9, "PBEsol": 0.87}, {"member": "bare NiSi(010), in the setting Pnma, whose b is the shortest axis", "note": "2p3/2 of surface Si bonded to 3 Ni, and to F and N of the species; its sort is unchecked against measurements", "r²SCAN": 0.95, "RPBE": 0.85, "PBEsol": 0.82}, {"member": "bare NiAl(110)", "note": "2p3/2 of surface Al bonded to 6 Ni and 2 Al, and to F and N of the species; its sort is unchecked against measurements", "r²SCAN": 0.72, "RPBE": 0.68, "PBEsol": 0.63}, {"member": "bare RuAl(110)", "note": "3d5/2 of surface Ru bonded to 6 Al and 4 Ru, and to N of the species; its sort is unchecked against measurements", "r²SCAN": 0.66, "RPBE": 0.61, "PBEsol": 0.61}], "agreement": {"margin": 0.1, "all methods": {"on_each_member's_sign": {"agree": 5, "disagree": 0}, "on_each_pair's_order": {"agree": 8, "disagree": 0, "too_close_to_tell": 2}}, "RPBE against r²SCAN": {"on_each_member's_sign": {"agree": 5, "disagree": 0}, "on_each_pair's_order": {"agree": 8, "disagree": 0, "too_close_to_tell": 2}, "mean_difference": -0.07, "mean_absolute_difference_as_percent_of_the_mean_size": 7.7, "mean_absolute_difference_in_changes_between_members_as_percent_of_their_mean_size": 11.5}, "PBEsol against r²SCAN": {"on_each_member's_sign": {"agree": 5, "disagree": 0}, "on_each_pair's_order": {"agree": 8, "disagree": 0, "too_close_to_tell": 2}, "mean_difference": -0.092, "mean_absolute_difference_as_percent_of_the_mean_size": 10.1, "mean_absolute_difference_in_changes_between_members_as_percent_of_their_mean_size": 15.1}}}]}